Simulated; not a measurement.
{"conductor": "Ru (hcp)", "boundary": "(11-21)[1-100] symmetric tilt boundary", "disorientation_deg": 35, "guest": "W", "series": ["The resistance that guests add to the (11-21)[1-100] symmetric tilt boundary of Ru (hcp)", "The resistance that W adds to conductors' grain boundaries"], "method": "Landauer transmission at zero bias between two semi-infinite perfect crystals, from plane-wave PAW DFT in our DFT code, in r²SCAN, PBEsol and LAK (the meta-GGA of Lebeda, Aschebrock and Kümmel), all on one structure. The junction's potential comes from a slab of 77 atoms, with about 15 Å or more of each crystal, k-points that span 38 Å or more, a Gaussian smearing of 0.1 eV and no search for lower electronic states. Each crystal's potential comes from a bulk run of its own. The plane waves fade out smoothly around 450 eV in r²SCAN, 360 eV in PBEsol and 570 eV in LAK. The conductance per area, G, is averaged over the electrons' energies at 300 K, with the atoms at rest, and is summed over 820 inequivalent k-points in r²SCAN, which the program refined. With G₁ and G₂ the perfect crystals' ballistic conductances, the specific resistance is 1/G − (1/G₁ + 1/G₂)/2, a formula that takes the arriving electrons' directions to be randomised. 1 fΩ m² is 10⁻¹⁵ Ω m². Those sizes and methods are of the cell with 4.77 guests per nm². The clean boundary has the same cutoffs, in its own repeat.", "structure_found_by": "The clean boundary is flat, ordered and at 0 K. 2,897 trials on interatomic potentials, ranked by the learned potential PET-MAD, proposed its forms. r²SCAN relaxed the best in a periodic bicrystal, whose boundaries are about 13 Å apart, and this is the lowest that ended soundly, or the simplest that ties with it. It was then set between two perfect crystals at r²SCAN's lattice, which were held at the offset of that bicrystal's grains, and r²SCAN relaxed the 20 Å between them again, in a slab with about 7 Å or more of each. At 1.19 guests per nm², a learned potential proposed the guest's sites, r²SCAN relaxed 6 of them, and the lowest sound one was taken. Each denser cell starts from that site in a smaller repeat, with no new search, so it needn't be the lowest form at its coverage, and whether it would form wasn't calculated. Every cell was relaxed as a bicrystal with guests at one of its two boundaries, whose grains could part and slide, and then between perfect crystals as the clean one was. The guests are an ordered array, and not a random one. The dilute guest had no moment over 0.1 μB, so no cell has spin.", "tests": "On 15 ordered grain boundaries in 11 conductors, 25 Å of each crystal in the slab changed the resistance by at most 0.5%. Relaxing a region about 10 Å thicker around each of those boundaries changed its resistance by at most 2%. As a second code, SIESTA with TBtrans repeated 200 of our smaller ordered boundaries in PBEsol, on the same structures and by the same formula. Of those, 95 had a guest, and 183 were drawn at random. It gave no result on 2 more. Our DFT code's whole resistance differed from SIESTA's by a median 1.3%, and by at most 20%. In seven null tests, in which the guest was the host's own atom in a shaken supercell, the resistance came within 1.5% of the clean boundary's, and our margin for a real change is twice that. Without the refined run, what the guests add in the main method moved by a median 0.2% of the clean boundary's resistance, and by at most 3%, in 51 cells of 19 cases. A null test at copper's coherent twin was then 3.6% off, so without that run the margin is 7% at a boundary that reflects under a tenth.", "lab_check": "We found no usable measurement of what a known amount of an impurity adds to a boundary's resistance. On elemental metals' clean boundaries this method missed its lab check, as in earlier studies, since real polycrystals resisted up to several times as much.", "the_dilute_site": {"about": "In r²SCAN, PBEsol and RPBE, on r²SCAN's structures, scaled to each method's lattice, at a fixed length and at 0 K. A negative energy favours the boundary over the guest's lowest site in the bulk. In 20 tests, twice the area moved such an energy by about 0.04 eV on average (3 to 6% of the mean size), and by 0.2 eV at most. The lab check above isn't of these energies.", "sort": "in place of Ru", "distance_from_the_boundary's_plane_A": 1.32, "segregation_energy_eV": {"r²SCAN": -0.17, "PBEsol": -0.17, "RPBE": -0.15}}, "by_coverage": [{"guests_per_nm2": 1.19, "guests'_spacing_along_their_rows_and_between_those_A": [9.4, 9.0], "doubts": ["Some of these results are doubtful; see the notes after them."], "results": {"r²SCAN": {"specific_resistance_fOhm_m2": 0.435, "conductance_per_fOhm_m2": 0.9316, "perfect_crystal's_ballistic_conductance_per_fOhm_m2": 1.57, "percent_of_channels_reflected": 40.5, "program's_estimate_of_the_k_sum's_error_in_the_conductance_percent": 0.8}, "PBEsol": {"specific_resistance_fOhm_m2": 0.435, "conductance_per_fOhm_m2": 0.9295, "perfect_crystal's_ballistic_conductance_per_fOhm_m2": 1.56, "percent_of_channels_reflected": 40.4, "program's_estimate_of_the_k_sum's_error_in_the_conductance_percent": 0.8}, "LAK": {"specific_resistance_fOhm_m2": 0.44, "conductance_per_fOhm_m2": 0.9285, "perfect_crystal's_ballistic_conductance_per_fOhm_m2": 1.57, "percent_of_channels_reflected": 40.8, "program's_estimate_of_the_k_sum's_error_in_the_conductance_percent": 0.8}}, "clean_boundary's_specific_resistance_fOhm_m2": {"r²SCAN": 0.396, "PBEsol": 0.398, "LAK": 0.398}, "added_resistance_fOhm_m2": {"r²SCAN": 0.039, "PBEsol": 0.037, "LAK": 0.042}, "added_as_percent_of_the_clean": {"r²SCAN": 10, "PBEsol": 9, "LAK": 11}, "agreement": "All 3 methods with a value have it raise the resistance, by 9% to 11%.", "in_r²SCAN": {"guest's_neighbours_within_1.25_times_its_shortest_bonds_A": {"Ru": [2.55, 2.58, 2.58, 2.65, 2.68, 2.68, 2.69, 2.71, 2.75, 2.76, 2.94, 3.19]}, "widening_over_the_clean_boundary_A": 0.01, "grains'_slide_from_the_start_A": 0.13, "largest_change_in_a_distance_under_3.5_A_from_the_start_A": 0.18, "guest's_Bader_charge_e": 0.91}, "notes_on_the_results": {"doubts": ["In r²SCAN and PBEsol and LAK this cell or the clean one lacks the second, refined self-consistent run, so their difference is less sure."]}}, {"guests_per_nm2": 2.39, "guests'_spacing_along_their_rows_and_between_those_A": [5.0, 8.3], "doubts": ["Some of these results are doubtful; see the notes after them."], "results": {"r²SCAN": {"specific_resistance_fOhm_m2": 0.453, "conductance_per_fOhm_m2": 0.9163, "perfect_crystal's_ballistic_conductance_per_fOhm_m2": 1.57, "percent_of_channels_reflected": 41.5, "program's_estimate_of_the_k_sum's_error_in_the_conductance_percent": 0.7}, "PBEsol": {"specific_resistance_fOhm_m2": 0.451, "conductance_per_fOhm_m2": 0.9159, "perfect_crystal's_ballistic_conductance_per_fOhm_m2": 1.56, "percent_of_channels_reflected": 41.3, "program's_estimate_of_the_k_sum's_error_in_the_conductance_percent": 0.7}, "LAK": {"specific_resistance_fOhm_m2": 0.462, "conductance_per_fOhm_m2": 0.9104, "perfect_crystal's_ballistic_conductance_per_fOhm_m2": 1.57, "percent_of_channels_reflected": 42.0, "program's_estimate_of_the_k_sum's_error_in_the_conductance_percent": 0.7}}, "clean_boundary's_specific_resistance_fOhm_m2": {"r²SCAN": 0.396, "PBEsol": 0.398, "LAK": 0.398}, "added_resistance_fOhm_m2": {"r²SCAN": 0.057, "PBEsol": 0.053, "LAK": 0.064}, "added_as_percent_of_the_clean": {"r²SCAN": 14, "PBEsol": 13, "LAK": 16}, "agreement": "All 3 methods with a value have it raise the resistance, by 13% to 16%.", "in_r²SCAN": {"guest's_neighbours_within_1.25_times_its_shortest_bonds_A": {"Ru": [2.53, 2.57, 2.57, 2.63, 2.69, 2.7, 2.7, 2.71, 2.71, 2.74, 2.94, 3.13]}, "widening_over_the_clean_boundary_A": 0.02, "grains'_slide_from_the_start_A": 0.04, "largest_change_in_a_distance_under_3.5_A_from_the_start_A": 0.17, "guest's_Bader_charge_e": 0.92}, "notes_on_the_results": {"doubts": ["In r²SCAN and PBEsol and LAK this cell or the clean one lacks the second, refined self-consistent run, so their difference is less sure."]}}, {"guests_per_nm2": 4.77, "guests'_spacing_along_their_rows_and_between_those_A": [4.7, 4.5], "doubts": ["Some of these results are doubtful; see the notes after them."], "results": {"r²SCAN": {"specific_resistance_fOhm_m2": 0.513, "conductance_per_fOhm_m2": 0.8696, "perfect_crystal's_ballistic_conductance_per_fOhm_m2": 1.57, "percent_of_channels_reflected": 44.7, "program's_estimate_of_the_k_sum's_error_in_the_conductance_percent": 0.7}, "PBEsol": {"specific_resistance_fOhm_m2": 0.509, "conductance_per_fOhm_m2": 0.8705, "perfect_crystal's_ballistic_conductance_per_fOhm_m2": 1.56, "percent_of_channels_reflected": 44.3, "program's_estimate_of_the_k_sum's_error_in_the_conductance_percent": 0.7}, "LAK": {"specific_resistance_fOhm_m2": 0.529, "conductance_per_fOhm_m2": 0.8586, "perfect_crystal's_ballistic_conductance_per_fOhm_m2": 1.57, "percent_of_channels_reflected": 45.4, "program's_estimate_of_the_k_sum's_error_in_the_conductance_percent": 0.7}}, "clean_boundary's_specific_resistance_fOhm_m2": {"r²SCAN": 0.396, "PBEsol": 0.398, "LAK": 0.398}, "added_resistance_fOhm_m2": {"r²SCAN": 0.117, "PBEsol": 0.112, "LAK": 0.131}, "added_as_percent_of_the_clean": {"r²SCAN": 30, "PBEsol": 28, "LAK": 33}, "agreement": "All 3 methods with a value have it raise the resistance, by 28% to 33%.", "in_r²SCAN": {"guest's_neighbours_within_1.25_times_its_shortest_bonds_A": {"Ru": [2.53, 2.54, 2.57, 2.63, 2.68, 2.7, 2.71, 2.72, 2.73, 2.76, 2.94, 3.14]}, "widening_over_the_clean_boundary_A": 0.04, "grains'_slide_from_the_start_A": 0.09, "largest_change_in_a_distance_under_3.5_A_from_the_start_A": 0.18, "guest's_Bader_charge_e": 0.9}, "notes_on_the_results": {"doubts": ["In r²SCAN and PBEsol and LAK this cell or the clean one lacks the second, refined self-consistent run, so their difference is less sure."]}}], "the_boundary": {"about": "In r²SCAN, for the clean boundary in the periodic bicrystal. A bond joins atoms within 3.24 Å. An atom is disturbed if its neighbours lie, as a root mean square, over a tenth of the shortest bond from their places in either grain.", "lattice_constants_A": [2.704, 2.704, 4.262], "energy_J_m2": 0.995, "excess_volume_A3_per_A2": 0.05, "repeat's_area_A2": 20.9, "the_boundary's_plane_is": "no mirror or glide plane", "disturbed_atoms_per_nm2": 23.9, "net_bonds_missing_per_nm2": 0.0, "shortest_distances_A": {"bicrystal": {"Ru–Ru": 2.52}, "bulk": {"Ru–Ru": 2.64}}}, "structure_at_4.77_guests_per_nm2": {"guest's_place_among_the_atoms_between_counted_from_0": 13, "repeat_in_the_plane_A": [[4.6836, 0.0, 0.0], [-2.3418, 4.4716, 0.0]], "lower_crystal": {"fills_the_heights_below_A": 2.924, "vectors_A": [[4.6836, 0.0, 0.0], [-2.3418, 4.4716, 0.0], [-2.3418, 0.4088, 1.2888]], "atoms_A": [["Ru", 0.974, 2.134, 5.824], ["Ru", 2.535, 0.103, 6.468]]}, "atoms_between_A": [["Ru", 0.971, 1.32, 3.249], ["Ru", 0.193, 3.762, 3.897], ["Ru", 3.316, 1.728, 4.537], ["Ru", -2.153, 4.169, 5.178], ["Ru", 0.974, 2.136, 5.828], ["Ru", 2.534, 0.1, 6.461], ["Ru", 3.318, 2.547, 7.108], ["Ru", 0.19, 0.517, 7.765], ["Ru", 0.971, 2.954, 8.41], ["Ru", 2.526, 0.929, 9.038], ["Ru", -1.356, 3.36, 9.708], ["Ru", 0.189, 1.311, 10.328], ["Ru", 0.98, 3.759, 11.003], ["W", 2.485, 1.777, 11.633], ["Ru", -1.273, 4.246, 12.281], ["Ru", -0.097, 2.054, 13.013], ["Ru", 1.27, 4.15, 13.676], ["Ru", 2.153, 1.689, 14.318], ["Ru", -1.038, 3.715, 14.939], ["Ru", -0.209, 1.287, 15.582], ["Ru", 1.326, 3.316, 16.227], ["Ru", 2.109, 0.86, 16.881], ["Ru", -1.011, 2.891, 17.524], ["Ru", -0.229, 0.45, 18.175], ["Ru", 1.329, 2.48, 18.815], ["Ru", 2.112, 0.042, 19.452], ["Ru", -1.013, 2.076, 20.096], ["Ru", 2.111, 4.108, 20.741], ["Ru", 1.333, 1.667, 21.385], ["Ru", -0.231, 3.697, 22.033], ["Ru", 3.675, 1.253, 22.678]], "upper_crystal": {"fills_the_heights_above_A": 22.999, "vectors_A": [[-4.6836, 0.0, 0.0], [2.3418, -4.4716, 0.0], [2.3418, -0.4088, 1.2888]], "atoms_A": [["Ru", 3.672, -1.993, 18.811], ["Ru", 2.111, 0.039, 19.455]]}}, "run_times": ["r²SCAN relaxation between two leads, in our DFT code (53 atoms): 9 s on one H200.", "r²SCAN relaxation of a bicrystal and its third vector, in our DFT code, 2 runs (80 to 160 atoms): 149 to 859 s each on 32 vCPUs (Intel Xeon).", "r²SCAN relaxation of a bicrystal and its third vector, in our DFT code, 2 runs (80 to 160 atoms): 14 to 18 s each on one H200.", "r²SCAN relaxation between two leads, in our DFT code, 3 runs (53 to 212 atoms): 51 to 401 s each on 32 vCPUs (AMD EPYC, Intel Xeon).", "r²SCAN transmission in our DFT code, 2 runs (77 to 308 atoms): 71 to 596 s each on one H100.", "PBEsol transmission in our DFT code (308 atoms): 483 s on one H100.", "LAK transmission in our DFT code (308 atoms): 699 s on one H100.", "PBEsol transmission in our DFT code, 3 runs (77 to 154 atoms): 476 to 2,822 s each on 32 vCPUs (AMD EPYC, Intel Xeon).", "LAK transmission in our DFT code, 3 runs (77 to 154 atoms): 670 to 3,304 s each on 32 vCPUs (AMD EPYC, Intel Xeon).", "r²SCAN transmission in our DFT code, 2 runs (77 to 154 atoms): 608 to 1,573 s each on 32 vCPUs (AMD EPYC).", "r²SCAN relaxation of a bicrystal and its third vector, in our DFT code, 2 runs (40 atoms): 38 to 93 s each on 16 vCPUs (AMD EPYC)."]}